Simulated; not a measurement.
{"formula": "Ti2Au2Ga", "space_group": "Cmmm", "property": "magnetic ground state among collinear orders", "method": {"name": "r²SCAN", "program": "dft", "known_error": "On metals with no moment on V to Ni or in an f shell in our tests, it told rightly whether a magnet has a net moment or is an antiferromagnet in 4 of 7, gave moments to 7 of 18 that have no magnetic order, and made weak magnets' moments several times too large. Its competing phases and elements may have used any of our builds. Put on one zero, their energies agreed within 0.13 meV per atom in nine of ten, but about one magnetic run in fifty ended in another state."}, "notes": ["The moments are spins alone, and a site's is that within a sphere whose radius is about 0.4 of its atom's shortest bond.", "The values with spin–orbit coupling rest on a further run, with no atom moved and the spins started along c. All the others leave it out.", "r²SCAN can give a metal moments that are too large, or that the real one lacks, and can choose the wrong order."], "caution": "Some of these results are doubtful; see the notes after them.", "values": {"magnetic_order": "antiferromagnetic", "kind_of_order_is_decided_in_this_method": true, "net_moment_μB_per_formula_unit": 0.0, "site_moments_μB": {"Ti": [0.74, -0.74, 0.0]}, "with_spin_orbit": {"sizes_of_spin_moments_μB": {"Ti": {"from": 0.01, "to": 0.74}}}, "without_it_on_the_same_k_points": {"sizes_of_spin_moments_μB": {"Ti": {"from": 0.0, "to": 0.74}}}, "list_of_orders": [{"order": "the ground state's order (spins opposed in none of the Ti–Ti pairs at 2.89 Å, none at 3.74 Å, none at 5.78 Å, all at 5.82 Å and all at 6.46 Å)", "energy_meV_per_magnetic_atom": -15.1}, {"order": "spins opposed in none of the Ti–Ti pairs at 2.89 Å, none at 3.74 Å, none at 5.78 Å, none at 5.82 Å and 1/3 at 6.46 Å (0.7 μB on Ti)", "energy_meV_per_magnetic_atom": -3.1}, {"order": "parallel spins (0.6 μB on Ti)", "energy_meV_per_magnetic_atom": 0}, {"order": "spins opposed in all of the Ti–Ti pairs at 2.89 Å, none at 3.74 Å, none at 5.78 Å, none at 5.82 Å and none at 6.46 Å (0.7 μB on Ti)", "energy_meV_per_magnetic_atom": 13.9}]}, "structure": {"cell": {"a": 2.891, "b": 20.221, "c": 2.874}, "sites": [["Ti", "4i", 0, 0.0928, 0], ["Au", "4j", 0, 0.3116, 0.5], ["Ga", "2c", 0.5, 0, 0.5]], "relaxed_in": "r²SCAN", "starting_structure": "a calculated one from the Alexandria database"}, "ground_state": {"method": "r²SCAN", "program": "dft", "energy_above_hull_meV_per_atom": 92}, "notes_on_the_results": {"notes": ["By their coarse meshes of k-points, the list's energies can be several meV off.", "In a separate calculation of its elastic constants at 0 K, a strain lowered the structure's energy, so it came out mechanically unstable. These values are for it undistorted.", "Spins are parallel out to 5.75 Å, and opposed in all of the Ti–Ti pairs at 5.78 Å and in all at 6.46 Å.", "This is the lowest state found from 14 collinear starts. The list's distances and energies, per magnetic atom, are from rougher runs with fewer k-points, on the structure relaxed from parallel spins. With the two compared states relaxed and with the full k-points, this state lies 18.9 meV per magnetic atom below parallel spins. The list leaves out further states, from +24 up. The atoms that count as magnetic here are half of the Ti.", "In its magnetic order, a distortion shifts atoms by up to 0.01 Å, which is averaged out in the structure that is given."]}}